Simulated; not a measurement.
{"formula": "Ag2HgI4", "space_group": "P-42m", "property": "point defect", "of": {"defect": "Ag vacancy"}, "method": {"name": "HSE06 supercell at one k-point, with the atoms held where r²SCAN+rVV10 left them after a search in PBEsol, and corrected for its size", "program": "VASP 6.6.1, with our DFT code for the band gap and the permittivities, and pydefect 0.10.1 for the correction"}, "notes": ["Charges from +1 to −1 were calculated, in a supercell of 56 atoms whose images lie 12.7 Å apart. There, at one mean-value k-point, away from Γ, VASP relaxed six defect structures with PBEsol, and then, with r²SCAN+rVV10, the best at each charge that the defect held. A relaxation stops, often at its first step in the second functional, once it is predicted to gain under 4 meV more in the first or 8 meV in the second, and that gain is counted. One that runs out of steps may have up to 50 meV left. The size correction (after Kumagai and Oba) uses a static permittivity of 8.7 to 9.2 by axis.", "A shallow level's depth isn't the hybrid's own, since the model takes its mass and permittivity from the study in r²SCAN.", "The remaining notes are on the crystal's structure and ground state.", "r²SCAN+rVV10 puts Cu's and Ag's filled d levels too high, so such a compound's gap is typically 1 to 2 eV too narrow, and can close.", "With spin–orbit coupling a gap in r²SCAN+rVV10 is usually too narrow, so it needn't be nearer the real one than the gap without."], "caution": "Some of these results are doubtful; see the notes after them.", "values": {"host_band_gap_eV": 2.03, "stable_charges": [0, -1], "transition_levels": [{"charges": "0/-1", "above_valence_band_eV": 0.19, "below_conduction_band_eV": 1.84, "kind": "shallow acceptor"}]}, "structure": {"cell": {"a": 6.369, "c": 6.322}, "sites": [["Ag", "2e", 0.5, 0, 0], ["Hg", "1b", 0.5, 0.5, 0.5], ["I", "4n", 0.2319, 0.2319, 0.2668]], "relaxed_in": "r²SCAN+rVV10", "starting_structure": "a calculated one from the Materials Project"}, "ground_state": {"method": "r²SCAN+rVV10", "program": "our DFT code", "energy_above_hull_meV_per_atom": 9, "magnetic_order": "none"}, "notes_on_the_results": {"notes": ["VASP then ran HSE06 on two of the defect's structures and on the perfect cell, with the atoms held. Those are the states that were stable in r²SCAN or might become so, and the hybrid hasn't tested any other charge. The valence-band top is the perfect cell's highest level, moved by r²SCAN's step from its k-point to the true top, and the gap of 2.0 eV is HSE06's by our DFT code. These values leave out spin–orbit coupling, which narrows the ground state's gap by 0.22 eV.", "As the Fermi level rises through the gap, the defect's charge goes from 0 to −1. (0/−1) is shallow: no deeper state of its hole was found, and a hydrogen-like model with a calculated band mass of 1.1 free-electron masses binds it by roughly 0.19 eV. No positive state was found to be stable in the gap.", "Counting from the valence-band top, the study from r²SCAN+rVV10's energies, in the same gap, has (0/−1) shallow, about 0.19 eV from the valence-band top by a hydrogen-like model.", "At a charge of −1, its 4 nearest I (at first 2.82 Å away) move about 0.2 Å inwards.", "In HSE06 some of the charge is in a band at a charge of 0, so that state is left out.", "These further numbers aren't settled. A state at a charge of 0 isn't counted, since some of the charge is in a band. If it is counted, then by HSE06's own states, at 0 and −1, (0/−1) lies 0.17 eV above the valence-band top. The energy of so spread a hole depends on the cell. At its one k-point, the perfect crystal's highest filled level lies 0.08 eV below the valence-band top, and the hole gains up to 0.06 eV by exchange with itself.", "Another form of this crystal is 4 meV per atom lower, so this one may be unstable to a distortion that this supercell can't hold."], "on_the_method": {"known_error": "This sort of defect wasn't checked systematically, but donors' levels deeper than 0.1 eV were 0.3 eV from measured ones on average, and anion vacancies' 0.5 eV."}}, "run_times": {"this_property": ["Our DFT code, r²SCAN single point, 2 runs (7 atoms): 8 s (36 k-points) and 16 s (150 k-points) on 4 vCPUs (AMD EPYC).", "Our DFT code, r²SCAN single point with band energies, 2 runs (7 atoms, 36 k-points): 8 s (bands at 3 k-points) and 19 s (bands at 46 k-points) on 4 vCPUs (AMD EPYC).", "Our DFT code, HSE06 single point with band energies (7 atoms, 54 k-points, bands at 2 k-points): 78 s on 16 vCPUs (Intel Xeon).", "Our DFT code, r²SCAN single point with band energies (7 atoms, 5×5×5 k-mesh, bands at 4 k-points): 14 s on 4 vCPUs (Intel Xeon).", "Our DFT code, r²SCAN DFPT Γ-point phonons, permittivity and Born charges with their ground state (7 atoms, 5×5×5 k-mesh, further k-points of its own for the field's response): 60 s on 16 vCPUs (Intel Xeon).", "pydefect, finite-size charge corrections, 6 runs: 2 to 3 s each on 4 vCPUs, summing to 13 s.", "Its runs, timed or not, include those on the perfect crystal, and the semilocal search for the defect's structures."]}}